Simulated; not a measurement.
{"formula": "CaSO4", "space_group": "P6_222", "property": "Seebeck coefficient against doping and temperature", "of": {"carriers": "holes"}, "method": {"name": "Boltzmann equation at a constant relaxation time, on HSE06's bands with spin–orbit coupling, as our own script fitted them to its levels and r²SCAN's", "program": "The DFT code and BoltzTraP2 26.3.1", "known_error": "In our only tests with gaps over 1 eV in r²SCAN, on three oxides and TiCoSb, whose gaps reach 2.2 eV, it fell short of all 14 measured coefficients, typically by a third."}, "notes": ["BoltzTraP2 interpolated the bands from 37 k-points that symmetry leaves distinct, and misses further points near the edges by about 2 meV.", "Each mass is that of one parabolic band with as many holes and the same conductivity or Seebeck coefficient.", "The values without an axis are for grains of all orientations side by side.", "While one sign of carrier conducts, the coefficient depends on how the relaxation time changes with energy, and not on its length. The second set of values has scattering in proportion to the density of states, which in doped crystals missed measurements by more, nearly always falling short, and sometimes had the wrong sign.", "Doping only moves the Fermi level in the static crystal's bands, which is crude at 10²¹ per cm³. Phonon drag and polarons are left out, and whether the crystal can be so doped or so heated isn't calculated.", "The remaining notes are on the crystal's structure and ground state.", "A real form can lie above another if it is made at high pressure or temperature. DFT can also misrank two forms, as r²SCAN puts rutile above anatase, and hcp Co above bcc.", "The gap in r²SCAN is typically 20 to 30% too narrow, by our tests."], "caution": "Some of these results are doubtful; see the notes after them.", "values": {"net_doping_per_cm3": [1e+18, 1e+19, 1e+20, 1e+21], "seebeck_coefficient_microvolt_per_K": {"300 K": [666, 468, 274, 110], "600 K": [756, 557, 360, 170], "900 K": [806, 608, 410, 216]}, "seebeck_coefficient_with_scattering_by_density_of_states_microvolt_per_K": {"300 K": [596, 398, 206, 47], "600 K": [692, 493, 296, 110], "900 K": [748, 550, 352, 159]}, "seebeck_coefficient_by_axis_microvolt_per_K": {"a": {"300 K": [671, 473, 279, 110], "600 K": [754, 555, 358, 166], "900 K": [800, 602, 404, 208]}, "c": {"300 K": [659, 461, 268, 110], "600 K": [758, 560, 363, 177], "900 K": [814, 616, 418, 226]}}, "conductivity_over_relaxation_time_1e18_per_ohm_m_s": {"300 K": [0.0062, 0.062, 0.61, 4.9], "600 K": [0.004, 0.04, 0.39, 3.3], "900 K": [0.0027, 0.027, 0.27, 2.4]}, "conductivity_over_relaxation_time_by_axis_1e18_per_ohm_m_s": {"a": {"300 K": [0.0055, 0.055, 0.54, 4.5], "600 K": [0.0036, 0.036, 0.35, 3.0], "900 K": [0.0024, 0.024, 0.23, 2.1]}, "c": {"300 K": [0.0077, 0.077, 0.74, 5.7], "600 K": [0.0048, 0.048, 0.47, 4.0], "900 K": [0.0033, 0.033, 0.33, 3.0]}}, "fermi_level_below_the_valence_band_top_eV": {"300 K": [-0.14, -0.08, -0.01, 0.07], "600 K": [-0.34, -0.22, -0.1, 0.03], "900 K": [-0.58, -0.4, -0.22, -0.03]}, "conductivity_mass_in_electron_masses": {"300 K": [4.5, 4.5, 4.7, 5.8], "600 K": [7.1, 7.1, 7.2, 8.4], "900 K": [10, 10, 11, 12]}, "seebeck_mass_in_electron_masses": {"300 K": [3.8, 3.8, 3.8, 4.1], "600 K": [3.8, 3.8, 3.8, 3.7], "900 K": [3.7, 3.7, 3.7, 3.7]}, "highest_power_factor_over_relaxation_time_1e10_W_per_m_K2_s": {"300 K": 6.4, "600 K": 9.7, "900 K": 11}, "doping_at_that_power_factor_per_cm3": {"300 K": 5e+20, "600 K": 9e+20, "900 K": 1e+21}, "seebeck_coefficient_at_that_power_factor_microvolt_per_K": {"300 K": 149, "600 K": 182, "900 K": 216}, "gap_of_these_bands_eV": 7.6}, "structure": {"cell": {"a": 6.987, "c": 6.28}, "sites": [["Ca", "3c", 0.5, 0, 0], ["S", "3d", 0.5, 0, 0.5], ["O", "12k", 0.1363, 0.4472, 0.3082]], "relaxed_in": "r²SCAN", "starting_structure": "a measured one from the Crystallography Open Database"}, "ground_state": {"method": "r²SCAN", "program": "dft", "energy_above_hull_meV_per_atom": 13, "magnetic_order": "none"}, "notes_on_the_results": {"notes": ["The bands are r²SCAN's, corrected by a fit to HSE06's own levels at 36 k-points. Near the edges the fit misses a point that is left out of it by about 6 meV, on average.", "The bands have a gap of 7.60 eV, against a gap of 6.54 eV in r²SCAN with spin–orbit coupling.", "Within 0.3 eV of their top, the valence bands have maxima at Γ (one valley), at L (one valley, 0.22 eV lower) and at a point near k = (0, 0, 0.3) (2 valleys, 0.22 eV lower). Here k is in the reciprocal axes of the conventional cell. Valleys with a barrier of under 15 meV between them count as one.", "The highest power factor is sought among the dopings of 10¹⁷ to 10²¹ per cm³ that give the coefficient the carriers' own sign, and leave the Fermi level within 0.5 eV of the gap. At 900 K it is still rising at one of those limits.", "The remaining notes are on the crystal's structure and ground state.", "The crystal lies 13 meV per atom above another structure of this formula, a measured one (COD 9017811) in space group Cmcm."]}, "run_times": {"this_property": ["r²SCAN+SOC single point with band energies, 3 runs (18 atoms, 4×4×4 k-mesh): from 10 s (bands at 6 k-points) to 26 s (bands at 37 k-points) on 16 vCPUs (AMD EPYC), summing to 59 s.", "Gaussian-process model of a hybrid's correction to the bands, 3 runs: 1 s each on 4 vCPUs (Intel Xeon), summing to 3 s.", "HSE06+SOC single point with band energies, 3 runs (18 atoms, 3×3×3 k-mesh, light settings): from 4.1 min (bands at 9 k-points) to 6.3 min (bands at 12 k-points) on 16 vCPUs (AMD EPYC), summing to 15 min.", "BoltzTraP2, band interpolation and Boltzmann transport (18 atoms, 22 bands, 37 irreducible k-points): 6 s on 4 vCPUs (Intel Xeon).", "BoltzTraP2, band interpolation and search for valleys (18 atoms, 22 bands, 37 irreducible k-points): 4 s on 4 vCPUs (Intel Xeon).", "Together these used 4.4 vCPU-hours."]}}